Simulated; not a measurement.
{"material": "amorphous Sr₀.₇Hf₀.₃O₁.₃ on InGaSb₂", "family": "amorphous insulators on silicon, germanium and other cubic channels", "design": {"channel": "InGaSb2", "host": "Sr", "guest": "Hf", "share": 0.3, "nitrogen": 0}, "what": "band alignment of amorphous Sr₀.₇Hf₀.₃O₁.₃ and InGaSb₂(001), as the mean of 10 stacks", "method": "A stack is periodic, with two abrupt interfaces on InGaSb₂(001), and has no native oxide, interlayer or hydrogen. No fixed charge is added. Both of the channel's faces end in Ga and In. The insulator has just enough extra anions to take the electrons of the faces' cut bonds. The channel is an unstrained, ordered cell of eight atoms, and not a random alloy. The insulator was melted and quenched between the faces by the learned potential PET-MAD, with every mass set to 25 u, under restraints that keep the channel whole, its back bonds free of anions, the anions apart and the film unpolarised. Then r²SCAN relaxed it for up to about eight steps at one k-point, with the channel's inner planes held, and lined up the two sides by the potentials at their atoms. The insulator's edges are medians over 6 cells of the glass alone, which PET-MAD quenched and r²SCAN relaxed. They are from PBE0 with 1/ε∞ of exact exchange, in one snapshot of PET-MAD's zero-point and 300 K vibrations. The channel's edges are HSE06's at r²SCAN's lattice, with the valence edge raised as spin–orbit coupling raises r²SCAN's. The code is our DFT code, but for the channel's lattice and spin–orbit shift and the glass's ε∞, which are VASP's. VASP is version 6.6.1, in our patched build r9 for the channel, and our patched build r10 for the permittivity. Stacks and cells of the glass are tested by their structures, with limits of our own, and those that fail are left out of the means. A stack fails if no chain of bonds leads through its insulator, if it holds a molecule of N₂, or if it partly crystallised. A cell of the glass fails for either of the last two reasons, and also counts as partly crystallised if neighbouring cations' bond-order vectors q₆ overlap by over 0.5 on average. One with a bond between two anions is also run in r²SCAN on 2×2×2 k-points, and fails unless it has a gap of at least 0.5 eV there. Any that fail several tests are counted under only one. The method's own check against measurements was made without these tests. PET-MAD gives forces in two ways, as the gradient of its energy and by a quicker direct prediction, which needn't agree with it. The glass alone was quenched with the gradient. The stacks, and the glasses in the method's own check against measurements, were quenched with the direct forces. On average, the middles of the stacks' films are 94% as dense as the glass. The optical permittivity is from r²SCAN in VASP.", "check_against_measurements": {"summary": "This method failed its check, against internal photoemission from one group on 12 channels and photoemission from seven groups on silicon. Between channels, a change in the insulator's conduction edge over the channel's valence edge was 0.68 eV off (root mean square), where 0.5 was allowed and predicting no change gives 0.70. A change of insulator was 0.69 eV off for electrons, against 0.64, and 0.87 for holes, against 0.92. Without silica, both were about twice as far off as predicting no change. Against internal photoemission, the conduction edges of insulators other than silica lay 0.5 eV too low on silicon, on average, and 0.5 eV too high on germanium. Barriers for holes were 0.7 eV too high on average, and Al₂O₃'s and HfO₂'s on silicon 0.9 to 2.3 eV too high. Nine of the alloy channels weren't compared, SiGe among them. The channel's gap, which the barrier for electrons subtracts, is unchecked, as are the density, the permittivity and the bonds.", "properties": {}}, "caveats": ["The potential feels no long-range field, and it sets where the ions near the interface end up, and so the interface's dipole. Melting eight pairs again in r²SCAN moved their mean barriers by up to 0.7 eV, and the standard errors leave that out.", "A stack has a gap if r²SCAN gives it over 0.3 eV at its one k-point. The others are averaged in, and the mean is unsound if they are the majority.", "By our own rule, a cell is partly crystallised if its cations' strongest Bragg peak is over half a perfect crystal's. Glassy ones have 0.15 to 0.4 of it, and some lie between.", "The hybrid's gaps of these glasses can miss those of real films by about 2 eV either way. Silica's is 9.9 eV against a measured 8.9 (Afanas'ev and Stesmans, 2000)."], "caution": "Some of these results are doubtful; see the notes after them.", "percent_of_stacks_with_a_gap": 90.0, "channel_gap_ev": 0.12, "values": {"electron_barrier_ev": 2.545, "hole_barrier_ev": 2.415, "insulator_gap_ev": 5.08, "density_g_cm3": 5.565, "optical_permittivity": 3.302}, "standard_errors_of_sampling": {"electron_barrier_ev": 0.106, "hole_barrier_ev": 0.124, "insulator_gap_ev": 0.097, "density_g_cm3": 0.039, "optical_permittivity": 0.022}, "standard_deviation_between_stacks_ev": 0.261, "with_the_glass_edges_from": {"r2scan": {"electron_barrier_ev": 1.868, "hole_barrier_ev": 1.212}, "hse06": {"electron_barrier_ev": 2.119, "hole_barrier_ev": 1.891}, "dielectric_dependent_pbe0_at_rest": {"electron_barrier_ev": 2.597, "hole_barrier_ev": 2.596}}, "tests_of_the_structures": {"stacks": {"calculated": 10, "passed": 10}, "cells_of_the_glass": {"calculated": 6, "passed": 6}}, "definitions": "The barrier for holes is the channel's valence edge less the insulator's, and that for electrons is the insulator's conduction edge less the channel's. By our own rule, the glass's valence edge passes over one filled level for every 20 anions, which in oxides usually puts it 0.2 to 0.7 eV under the highest, and with nitrogen can put it further. Its conduction edge passes over up to as many empty levels that are spread over fewer than ten atoms.", "notes_on_the_results": {"caveats": ["The channel has next to no gap in this calculation, and any that the real one has would lower the barrier for electrons."]}, "run_times": ["r²SCAN and HSE06 on the channel's crystal in our DFT code (8 atoms): 296 s on 16 vCPUs (Intel Xeon).", "melt and quench of the insulator on the channel with PET-MAD, 10 runs (261 atoms): 684 to 2,355 s each on 16 vCPUs (AMD EPYC, Intel Xeon).", "r²SCAN relaxation of the stack in our DFT code, 10 runs (261 atoms): 625 to 1,396 s each on 16 vCPUs (AMD EPYC, Intel Xeon).", "melt, quench and vibrations of the glass with PET-MAD, on its energy's gradient, 6 runs (99 atoms): 1,680 to 2,573 s each on 4 vCPUs (Intel Xeon).", "r²SCAN relaxation of the glass in our DFT code, 6 runs (99 atoms): 107 to 550 s each on 16 vCPUs (AMD EPYC).", "levels of the glass in our DFT code, once with HSE06 and twice with dielectric-dependent PBE0, 6 runs (99 atoms): 433 to 685 s each on 16 vCPUs (AMD EPYC, Intel Xeon)."]}